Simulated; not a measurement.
{"title": "Oxidant's insertion, on hydroxylated β-Ga₂O₃(010), with 5.8 terminal OH and 5.8 bridging OH per nm²: first GaMe₃ binds at O–H and loses Me as CH₄; and in this step O₃ enters a C–H bond of the grafted group's Me", "sort": "oxidant's insertion", "process": "Steps of this sort occur in a co-reactant's half-cycle of atomic layer deposition. These molecules and this surface are one of many combinations that were calculated for comparison, and need not be a working process.", "equation": "O–GaMe₂* + O₃ → O–GaMe(CH₂–OOOH)*", "notation": "A star marks what is bound to the surface. The atoms before a grafted atom count the surface's hydrogens that its ligands have taken, and it may be bonded to more. Me is methyl.", "surface": "hydroxylated β-Ga₂O₃(010), with 5.8 terminal OH and 5.8 bridging OH per nm², carrying the product of O–H* + GaMe₃ → O–GaMe₂* + CH₄. Its Ga atom is bonded to one O and one OH of the face's own", "molecules": ["GaMe₃, trimethylgallium (TMGa)", "O₃, ozone"], "series": [{"series": "on several surfaces: first GaMe₃ binds at X–H and loses Me as CH₄; and in this step O₃ enters a C–H bond of the grafted group's Me", "what_changes": "the surface", "here": "hydroxylated β-Ga₂O₃(010), with 5.8 terminal OH and 5.8 bridging OH per nm²"}, {"series": "on hydroxylated β-Ga₂O₃(010), with 5.8 terminal OH and 5.8 bridging OH per nm²: first GaL₃ binds at O–H and loses L as HL; and in this step O₃ enters a C–H bond of the grafted group's L", "what_changes": "the ligand L", "here": "Me"}], "method": {"slab": "The slab was cut from the bulk crystal, with 6 planes, of which the lowest 2 are held. Water was split on it, at places that were sought with the learned potential PET-MAD and ranked in r²SCAN+rVV10. Its back has the same ending, which is held too. The cell has r²SCAN+rVV10's own lattice constants. For this record DFT relaxed all but the 64 held atoms of the slab's 176 (Ga₄₉C₂H₃₇O₈₈), in a periodic cell of 11.59 by 12.21 Å at 104° (1.37 nm²) that is 27.5 Å high.", "dft": "Plane-wave PAW DFT in our DFT code, with a cutoff of 540 eV (around which the plane waves fade out), the Γ point alone, Gaussian smearing of 0.01 eV and a dipole correction. Each gas is one molecule in a box, at the same cutoff. Structures were converged on r²SCAN+rVV10's own forces, to 0.03 eV/Å unless a doubt says otherwise, by our optimiser, in which a learned potential only chooses the next point. Each energy is then a single point with a search for lower electronic states, magnetic ones included. The values in HSE06-D3(BJ), rev-vdW-DF2, RPBE and ωB97M-V are such single points on r²SCAN+rVV10's structures, and not those methods' own minima or saddles. RPBE has no dispersion term, so can put a state that dispersion binds, as it does a large adsorbed molecule, far too high.", "search": "Paths were searched with the potential PET-MAD (PET-MAD-S 1.6, learned from r²SCAN without spin), with D3(BJ) added. From 6 choices of reacting atoms it relaxed 336 poses with the bonds half made, tried to climb from 54 of them to saddles, and drove the bonds from 30 other starts, and found 5 paths, repeats included. A second learned potential made 163 further searches for saddles and relaxed 200 poses of the adsorbed gas. 6 of the lowest paths were then tried in DFT. The record gives one that runs downhill from the gas if there is one, and otherwise the lowest, preferring those without side reactions. Each saddle has a negative curvature in DFT, and was followed down on both sides. A lower path, or another reaction altogether, may exist. Any barrier between the gas and the path's start wasn't searched for in DFT.", "zero_point_terms": "They are harmonic, from the vibrations of 8 atoms at and around the reacting bonds, with all the others held. Each is for r²SCAN+rVV10's own states, and needn't suit a method whose value is between others."}, "known_errors": ["This sort of step hasn't been checked against measurements. Where 17 of our saddles' energies from the gas were set against experiments, mostly for small molecules on silicon and metals, r²SCAN+rVV10 was off by 0.38 eV on average (70% of their mean size), and too low in 16. On the same structures the error was 0.30 eV (55%) in rev-vdW-DF2, 0.28 eV (51%) in RPBE.", "In 97 random steps of this kind, searched with one potential, a second search with twice the tries found a path more than 0.1 eV lower, or one with no barrier, in 16, where barriers averaged 0.9 eV. Three slower ones hadn't ended, and neither search can find a mechanism that wasn't among its routes.", "On our structures, mostly of non-metals, VASP's single points repeated 133 of r²SCAN+rVV10's barriers to 0.008 eV on average (1% of their mean size), and 159 reaction energies to 0.012 eV (1%). A finer k-mesh moved such values by under 0.01 eV on average (under 1%), and by 0.17 eV at most.", "Energies are electronic ones, extrapolated to no smearing, with no zero-point, thermal or entropy terms and no spin–orbit coupling. They hold for this slab and coverage, and the slab's size wasn't varied for this case."], "doubts": ["Ozone is partly a diradical, which one determinant describes poorly, so its barriers are less sure than the others'.", "Some of these results are doubtful; see the notes after them."], "reacting_bonds": {"site_and_mechanism": "at a CH₃ bonded to one Ga", "bonds_to_form": ["C169–O177", "H172–O179"], "bonds_to_break": ["C169–H172"]}, "outcome": "One saddle was found on the path.", "values": [{"quantity": "barrier", "definition": "The energy of the saddle less that of the adsorbed complex. The path itself starts 0.41 eV above the latter, and no barrier between those two was calculated.", "eV": {"r²SCAN+rVV10": 1.01, "HSE06-D3(BJ)": 0.82, "rev-vdW-DF2": 0.74, "RPBE": 0.56, "ωB97M-V": 1.07}, "agreement": "The slab's 4 methods with dispersion span 0.33 eV, or 33% of r²SCAN+rVV10's value.", "zero_point_term_to_add_eV": {"r²SCAN+rVV10": -0.17}}, {"quantity": "saddle's energy from the gas", "definition": "The energy of the saddle less that of the reactants apart. It's negative where the saddle lies below the gas's level.", "eV": {"r²SCAN+rVV10": 0.23, "HSE06-D3(BJ)": 0.49, "rev-vdW-DF2": 0.44, "RPBE": 0.89, "ωB97M-V": 0.63}, "agreement": "The slab's 4 methods with dispersion agree on the sign, and span 0.40 eV, or 174% of r²SCAN+rVV10's value. RPBE, without dispersion, has the same sign as r²SCAN+rVV10.", "zero_point_term_to_add_eV": {"r²SCAN+rVV10": -0.13}}, {"quantity": "reverse barrier", "definition": "The energy of the saddle less that of the path's end.", "eV": {"r²SCAN+rVV10": 2.48, "HSE06-D3(BJ)": 2.67, "rev-vdW-DF2": 2.46, "RPBE": 2.17, "ωB97M-V": 2.88}, "agreement": "The slab's 4 methods with dispersion span 0.42 eV, or 17% of r²SCAN+rVV10's value.", "zero_point_term_to_add_eV": {"r²SCAN+rVV10": -0.28}}, {"quantity": "largest rise", "definition": "Each method's own largest rise from one state to a later one, between the reactants and the products, among the states that it calculated. In r²SCAN+rVV10 it's from the adsorbed complex to the saddle.", "eV": {"r²SCAN+rVV10": 1.01, "HSE06-D3(BJ)": 0.82, "rev-vdW-DF2": 0.74, "RPBE": 0.89, "ωB97M-V": 1.07}, "agreement": "The slab's 4 methods with dispersion span 0.33 eV, or 33% of r²SCAN+rVV10's value.", "zero_point_term_to_add_eV": {"r²SCAN+rVV10": -0.17}}, {"quantity": "adsorption energy, with the surface already a radical", "definition": "The energy of the adsorbed complex less that of the reactants apart. In that state the surface already has unpaired spins, so the gas isn't merely adsorbed. Only places near the reacting sites were searched.", "eV": {"r²SCAN+rVV10": -0.78, "HSE06-D3(BJ)": -0.33, "rev-vdW-DF2": -0.3, "RPBE": 0.33, "ωB97M-V": -0.45}, "agreement": "The slab's 4 methods with dispersion agree on the sign, and span 0.48 eV, or 62% of r²SCAN+rVV10's value. RPBE, without dispersion, has the opposite sign to r²SCAN+rVV10.", "zero_point_term_to_add_eV": {"r²SCAN+rVV10": 0.03}}, {"quantity": "reaction energy", "definition": "The energy of the path's end less that of the reactants apart. It's negative where the step releases energy. The product is the minimum in which this path ends, and may not be the lowest.", "eV": {"r²SCAN+rVV10": -2.25, "HSE06-D3(BJ)": -2.18, "rev-vdW-DF2": -2.02, "RPBE": -1.29, "ωB97M-V": -2.26}, "agreement": "The slab's 4 methods with dispersion agree on the sign, and span 0.24 eV, or 11% of r²SCAN+rVV10's value. RPBE, without dispersion, has the same sign as r²SCAN+rVV10.", "zero_point_term_to_add_eV": {"r²SCAN+rVV10": 0.14}}, {"quantity": "reaction energy to the lowest product found", "definition": "The same equation's energy, to the lowest product of a separate search over sites and conformers, which a learned potential proposed and DFT relaxed. No path to that product was calculated. This case's series take this value. Its route or site, before it relaxed: at a CH₃ bonded to one Ga. In it C173 is bonded to H176, H174, O177 and Ga168; H175 is bonded to O179; O177 is bonded to O178 and C173; O179 is bonded to H175, O178 and Ga126. It's the lower of the two in r²SCAN+rVV10, but in RPBE the product of the plain reaction energy lies lower.", "eV": {"r²SCAN+rVV10": -2.48, "HSE06-D3(BJ)": -2.3, "rev-vdW-DF2": -2.14, "RPBE": -1.19, "ωB97M-V": -2.65}, "agreement": "The slab's 4 methods with dispersion agree on the sign, and span 0.51 eV, or 21% of r²SCAN+rVV10's value. RPBE, without dispersion, has the same sign as r²SCAN+rVV10."}], "rate_constants": {"about": "log₁₀ of rates in s⁻¹ over one saddle at one site, by harmonic transition-state theory. Each takes its method's energies, and r²SCAN+rVV10's quantum vibrations of the atoms that the zero-point terms cover, with those under 50 cm⁻¹ raised to that. The spread is that of the methods with dispersion. It isn't the whole error, since tunnelling, other paths, anharmonic motion and the other atoms' entropy are left out. None is given where a barrier is too low for the theory, or from a molecule that the method binds by under 3kT. They haven't been checked against measurements, and aren't rates of growth or etching.", "tables": [{"of": "From the gas over the saddle. It's for a free site and an ideal gas at 1 Torr, and holds while adsorbed molecules mostly desorb again. None is given where they would mostly fill the site.", "rates": [{"celsius": 100, "log10_per_second": {"r²SCAN+rVV10": 0.3, "HSE06-D3(BJ)": -3.2, "rev-vdW-DF2": -2.6, "RPBE": -8.6, "ωB97M-V": -5.0}, "spread_in_decades": 5.3}, {"celsius": 200, "log10_per_second": {"r²SCAN+rVV10": 0.8, "HSE06-D3(BJ)": -2.0, "rev-vdW-DF2": -1.5, "RPBE": -6.3, "ωB97M-V": -3.5}, "spread_in_decades": 4.3}, {"celsius": 300, "log10_per_second": {"r²SCAN+rVV10": 1.1, "HSE06-D3(BJ)": -1.2, "rev-vdW-DF2": -0.8, "RPBE": -4.7, "ωB97M-V": -2.4}, "spread_in_decades": 3.5}, {"celsius": 400, "log10_per_second": {"r²SCAN+rVV10": 1.3, "HSE06-D3(BJ)": -0.6, "rev-vdW-DF2": -0.3, "RPBE": -3.6, "ωB97M-V": -1.6}, "spread_in_decades": 2.9}]}, {"of": "From the adsorbed complex over the saddle. The molecule can desorb instead, so this doesn't rank gases by how readily they react.", "rates": [{"celsius": 100, "log10_per_second": {"r²SCAN+rVV10": 1.5, "HSE06-D3(BJ)": 4.1, "rev-vdW-DF2": 5.1, "RPBE": null, "ωB97M-V": 0.7}, "spread_in_decades": 4.4}, {"celsius": 200, "log10_per_second": {"r²SCAN+rVV10": 4.0, "HSE06-D3(BJ)": 6.0, "rev-vdW-DF2": 6.8, "RPBE": null, "ωB97M-V": 3.3}, "spread_in_decades": 3.5}, {"celsius": 300, "log10_per_second": {"r²SCAN+rVV10": 5.6, "HSE06-D3(BJ)": 7.3, "rev-vdW-DF2": 7.9, "RPBE": null, "ωB97M-V": 5.0}, "spread_in_decades": 2.9}, {"celsius": 400, "log10_per_second": {"r²SCAN+rVV10": 6.7, "HSE06-D3(BJ)": 8.1, "rev-vdW-DF2": 8.7, "RPBE": null, "ωB97M-V": 6.2}, "spread_in_decades": 2.5}]}, {"of": "Backwards from the path's end over the saddle.", "rates": [{"celsius": 100, "log10_per_second": {"r²SCAN+rVV10": -15.6, "HSE06-D3(BJ)": -18.1, "rev-vdW-DF2": -15.3, "RPBE": -11.5, "ωB97M-V": -21.1}, "spread_in_decades": 5.8}, {"celsius": 200, "log10_per_second": {"r²SCAN+rVV10": -9.1, "HSE06-D3(BJ)": -11.1, "rev-vdW-DF2": -8.9, "RPBE": -5.8, "ωB97M-V": -13.4}, "spread_in_decades": 4.5}, {"celsius": 300, "log10_per_second": {"r²SCAN+rVV10": -4.8, "HSE06-D3(BJ)": -6.5, "rev-vdW-DF2": -4.6, "RPBE": -2.1, "ωB97M-V": -8.4}, "spread_in_decades": 3.8}, {"celsius": 400, "log10_per_second": {"r²SCAN+rVV10": -1.8, "HSE06-D3(BJ)": -3.2, "rev-vdW-DF2": -1.6, "RPBE": 0.5, "ωB97M-V": -4.8}, "spread_in_decades": 3.2}]}]}, "states": {"about": "All of these are r²SCAN+rVV10's, unless a key names another method. An atom's number is its place in the cell, and a bonded neighbour is any atom within about 1.3 times the sum of the covalent radii, which at a saddle can be a mere contact. Energies count from the surface before the step, with any arriving gas far away. An imaginary wavenumber is from DFT's curvature along a direction that the optimiser's model gave, so its size is a lower limit. Stiff vibrations are the harmonic ones above 1300 cm⁻¹, of the atoms around the reacting bonds alone. Atoms' moments are Hirshfeld's. A slab's gap and edges are those of the whole thin slab at its k-points, surface states and underside included, so they aren't the material's own. Where a molecule has no bound empty level, its LUMO is a state of its box. The dipole is the whole cell's, and is positive where its positive end is on top.", "in_order": [{"state": "the surface before the step", "is": "a minimum", "lengths_Å": {"C169–H172": 1.09}, "stiff_vibrations_per_cm": [1442, 1485, 3015, 3093, 3141], "bonded_neighbours_Å": {"C169": "H172 1.09, H171 1.09, H170 1.10, Ga168 1.96", "H172": "C169 1.09"}, "bader_charges_e": {"C169": -0.43, "H172": -0.01}, "gap_eV": {"r²SCAN+rVV10": 3.14, "HSE06-D3(BJ)": 4.09}, "band_edges_from_the_vacuum_eV": {"r²SCAN+rVV10": {"highest_filled": -6.5, "lowest_empty": -3.36}, "HSE06-D3(BJ)": {"highest_filled": -7.09, "lowest_empty": -3.0}}, "dipole_e_Å": 0.03}, {"state": "the arriving gas", "is": "a molecule of O₃", "bonded_neighbours_Å": {"O177": "O178 1.27", "O179": "O178 1.27"}, "bader_charges_e": {"O177": -0.1, "O179": -0.1}, "moments_muB": {"molecule": 0.0, "O177": 0.34, "O179": -0.34}, "homo_lumo_gap_eV": {"r²SCAN+rVV10": 2.37, "HSE06-D3(BJ)": 4.42}}, {"state": "the adsorbed complex", "is": "a minimum off the path, the lowest that was found with the gas whole, which may lie at another site", "energy_eV": -0.78, "lengths_Å": {"O179–Ga126": 2.09, "O179–Ga168": 2.1}, "stiff_vibrations_per_cm": [1435, 1455, 3028, 3113, 3149], "bonded_neighbours_Å": {"Ga126": "O131 1.90, O106 1.92, O154 1.96, O138 1.97, O179 2.09, O114 2.12", "Ga168": "O138 1.83, O156 2.01, O179 2.10, C169 1.95, C173 2.50", "O179": "O178 1.50, Ga126 2.09, Ga168 2.10"}, "bader_charges_e": {"Ga126": 2.02, "Ga168": 1.66, "O179": -0.67, "sum over the atoms from the gas": -0.75}, "moments_muB": {"cell": 0.0, "C173": -0.64, "O177": 0.56, "O178": 0.39}, "gap_eV": {"r²SCAN+rVV10": 2.16, "HSE06-D3(BJ)": 3.26}, "dipole_e_Å": 0.3, "other_bonds_since_the_reactants": "Ga126–O179 and Ga168–O179 formed, and Ga168–C173 parted"}, {"state": "the path's start", "is": "a minimum", "energy_eV": -0.37, "lengths_Å": {"C169–O177": 4.58, "H172–O179": 2.53, "C169–H172": 1.09}}, {"state": "the saddle", "is": "a saddle", "energy_eV": 0.23, "lengths_Å": {"C169–O177": 3.57, "H172–O179": 1.18, "C169–H172": 1.36}, "angles_deg": {"H172–C169–O177": 32, "C169–H172–O179": 166}, "imaginary_wavenumber_per_cm": 1143, "stiff_vibrations_per_cm": [1343, 1391, 3069, 3152], "bonded_neighbours_Å": {"C169": "H171 1.09, H170 1.09, H172 1.36, Ga168 1.98", "H172": "O179 1.18, C169 1.36", "O177": "O178 1.28", "O179": "H172 1.18, O178 1.40"}, "bader_charges_e": {"C169": -0.54, "H172": 0.39, "O177": -0.22, "O179": -0.38, "sum over the atoms from the gas": -0.48}, "moments_muB": {"cell": 0.0, "O177": 0.48, "C169": -0.42, "O178": 0.3, "O179": -0.19}, "gap_eV": {"r²SCAN+rVV10": 2.07, "HSE06-D3(BJ)": 3.07}, "dipole_e_Å": -0.11}, {"state": "the path's end", "is": "a minimum", "energy_eV": -2.25, "lengths_Å": {"C169–O177": 1.39, "H172–O179": 1.02, "C169–H172": 3.69}, "stiff_vibrations_per_cm": [1478, 1616, 2672, 2994, 3041], "bonded_neighbours_Å": {"C169": "H171 1.09, H170 1.10, O177 1.39, Ga168 2.03", "H172": "O179 1.02", "O177": "C169 1.39, O178 1.58", "O179": "H172 1.02, O178 1.37"}, "bader_charges_e": {"C169": 0.18, "H172": 0.64, "O177": -0.72, "O179": -0.57, "sum over the atoms from the gas": -1.38}, "gap_eV": {"r²SCAN+rVV10": 2.42, "HSE06-D3(BJ)": 3.78}, "dipole_e_Å": -0.24}]}, "structures": {"about": "Positions in Å of the reacting groups and the atoms that hold them, with the vacuum along +z. The slab is periodic in its plane, so two bonded atoms may be printed a cell apart. The minima and saddles are r²SCAN+rVV10's.", "the path's start": "Ga168 -2.86 6.67 17.53; C169 -4.28 7.92 18.02; H170 -5.18 7.38 18.31; H171 -4.55 8.70 17.31; H172 -3.91 8.45 18.91; O177 -0.11 9.44 19.18; O178 -0.98 10.15 19.80; O179 -2.12 10.20 19.28", "the saddle": "Ga168 -2.86 6.67 17.50; C169 -4.27 7.99 17.94; H170 -5.01 7.68 18.67; H171 -4.69 8.76 17.28; H172 -3.47 8.86 18.62; O177 -1.28 8.52 19.80; O178 -2.27 9.20 20.24; O179 -3.03 9.77 19.22", "the path's end": "Ga168 -2.82 6.64 17.51; C169 -4.05 8.11 18.14; H170 -4.39 7.71 19.10; H171 -4.94 8.44 17.59; H172 -3.76 11.76 18.58; O177 -3.16 9.17 18.34; O178 -3.80 10.10 19.43; O179 -3.19 11.33 19.32"}, "notes_on_the_results": {"doubts": ["The path's start lies 0.41 eV above the adsorbed complex. No path up to it was converged, so a higher saddle may lie there. Or a much easier way may start from that complex.", "In the adsorbed complex the surface's own atoms have moments of 0.9 μB in all, where they had almost none. So an electron has already passed, or a bond has opened, and any value that counts from that state isn't from the unreacted gas.", "Another proposed path, which might be lower, came to nothing in DFT. It reacted in another way first."]}, "run_times": ["search for the lowest product with the learned potential PET-MAD and D3(BJ), 2 runs (179 to 181 atoms): 780 to 1,296 s each on 16 vCPUs (AMD EPYC).", "first guesses at the step's saddles with the learned potential PET-MAD and D3(BJ), 3 runs (179 to 181 atoms): 529 to 705 s each on 16 vCPUs (AMD EPYC, Intel Xeon).", "relaxations with a learned potential, and not DFT, 4 runs (176 to 179 atoms): 19 to 74 s each on one shared H100.", "checks of the proposed structures with the learned potential PET-MAD and D3(BJ), 4 runs (179 to 181 atoms): 30 to 481 s each on 8 vCPUs (AMD EPYC).", "r²SCAN+rVV10 relaxation in our DFT code, with the learned potential PET-MAD choosing the steps, 18 runs (168 to 179 atoms): 39 to 1,538 s each on 16 vCPUs (AMD EPYC, Intel Xeon).", "r²SCAN+rVV10 single point in our DFT code, with a search for lower electronic states, 21 runs (168 to 179 atoms): 55 to 678 s each on 16 vCPUs (AMD EPYC, AMD EPYC 9755, Intel Xeon, Intel Xeon 6975P-C).", "r²SCAN+rVV10 relaxation of a molecule in our DFT code, with the learned potential PET-MAD choosing the steps, 3 runs (3 to 13 atoms): 18 to 55 s each on 8 vCPUs (AMD EPYC).", "r²SCAN+rVV10 single point of a molecule in our DFT code, with a search for lower electronic states, 3 runs (3 to 13 atoms): 31 to 55 s each on 8 vCPUs (AMD EPYC).", "relaxations with the learned potential PET-MAD and D3(BJ) (176 atoms): 204 s on 16 vCPUs (AMD EPYC).", "search for the step's paths with the learned potential PET-MAD and D3(BJ), 2 runs (179 atoms): 15,395 to 24,992 s each on 16 vCPUs (AMD EPYC).", "searches for saddles and their ends with a learned potential, and not DFT, 6 runs (179 atoms): 21 to 489 s each on one shared H100.", "turning groups about their bonds, with no energies, 2 runs: 4 s each on 4 vCPUs (AMD EPYC, Intel Xeon).", "r²SCAN+rVV10 search for saddles and their ends in our DFT code, with the learned potential PET-MAD choosing the steps, 2 runs (179 atoms): 22,724 to 25,882 s each on 16 vCPUs (AMD EPYC).", "rev-vdW-DF2 single point of a molecule in our DFT code, with a search for lower electronic states (3 atoms): 19 s on 8 vCPUs (AMD EPYC).", "RPBE single point of a molecule in our DFT code, with a search for lower electronic states (3 atoms): 10 s on 8 vCPUs (AMD EPYC).", "HSE06-D3(BJ) single point of a molecule in our DFT code, with a search for lower electronic states (3 atoms): 12 s on 8 vCPUs (AMD EPYC).", "ωB97M-V single point of a molecule in our DFT code, with a search for lower electronic states (3 atoms): 31 s on 8 vCPUs (AMD EPYC).", "rev-vdW-DF2 single point in our DFT code, with a search for lower electronic states, 4 runs (176 to 179 atoms): 61 to 223 s each on 16 vCPUs (AMD EPYC, Intel Xeon).", "RPBE single point in our DFT code, with a search for lower electronic states, 4 runs (176 to 179 atoms): 38 to 113 s each on 16 vCPUs (AMD EPYC).", "HSE06-D3(BJ) single point in our DFT code, with a search for lower electronic states (176 atoms): 17 s on one H200.", "ωB97M-V single point in our DFT code, with a search for lower electronic states (176 atoms): 33 s on one H200.", "HSE06-D3(BJ) single point in our DFT code, with a search for lower electronic states, 3 runs (179 atoms): 17 to 21 s each on one H100.", "ωB97M-V single point in our DFT code, with a search for lower electronic states, 3 runs (179 atoms): 39 to 41 s each on one H100.", "r²SCAN+rVV10 force constants by finite differences in our DFT code, 7 runs (176 to 179 atoms): 301 to 5,245 s each on 16 vCPUs (AMD EPYC, Intel Xeon).", "r²SCAN+rVV10 force constants by finite differences in our DFT code (3 atoms): 103 s on 8 vCPUs (AMD EPYC).", "rev-vdW-DF2 single points on 3 structures in our DFT code, with a search for lower electronic states (179 atoms): 395 s on 16 vCPUs (AMD EPYC).", "RPBE single points on 3 structures in our DFT code, with a search for lower electronic states (179 atoms): 435 s on 16 vCPUs (Intel Xeon 6975P-C).", "HSE06-D3(BJ) single points on 3 structures in our DFT code, with a search for lower electronic states (179 atoms): 65 s on one H100.", "ωB97M-V single points on 3 structures in our DFT code, with a search for lower electronic states (179 atoms): 126 s on one H100."]}